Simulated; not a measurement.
{"series": "Cr through monolayer 1H-MoS₂ with no defect, under biaxial tension", "what_changes": "the strain", "about": "These values are gathered from the members' own records, and the series may have further members that aren't given here. A pair of members is compared in the methods that have both. The methods disagree on it if two put it in opposite orders, each by more than any stated margin, and it's otherwise too close to tell if one is within that margin. Signs are counted likewise. A percentage is null where the mean size is within the margin. Agreement between methods doesn't show that they're right.", "quantities": [{"quantity": "the barrier for one neutral atom to pass through, from where it lands on the upper face (0 where it falls into the opening; a low one can hide a deep trap, as it leaves out the energy to get away), in eV", "methods_and_checks": ["Plane-wave PAW DFT in our DFT code, on a neutral, free-standing sheet. r²SCAN+rVV10 (in TaS₂ and NbS₂, rev-vdW-DF2) relaxed the minima and paths, which the learned potential PET-MAD-S 1.6 proposed, and the other functionals are single points at its structures. The barriers are unchecked, as we found no measured one for a metal's passage through a known opening. Against related measurements, mostly on supported sheets or bulk crystals, r²SCAN+rVV10 missed two of our marks. Taking a top under the free atom's energy plus 0.3 eV as passable, it gave 4 of 5 reported outcomes (3 of them inferred with DFT's help), but not the only one that was blocked, Au at bilayer silica. For K on graphene it gave a binding 46% (0.46 eV) stronger, and a height just over 7% lower, than those on graphite, against marks of 25% and 7%. It met our marks on 6 bond lengths in graphene's holes (1.2% off on average; 4 are EXAFS fits of N-doped carbon powders) and on adatoms' sites and magnetism (5 of 6 right, but not Co's site). The search can miss a lower path or minimum. A second one, with other random starts and twice the effort, moved 5 of 58 random cases' barriers by over 0.1 eV: one down by 0.4 eV (53%), and four up by 8 to 14%. Another learned potential led DFT to a barrier over 0.1 eV lower in 2 of 27 (by 4 to 5%), and to such a deeper minimum in 1 of 28 (by 7% of its binding). Cells about twice as large moved 10 barriers by 0.05 eV on average (1.5% of their mean, but 45% of the smallest), and their binding energies by up to 7%, though the cases that depend most on the k-mesh weren't among them. In 4 cases VASP, on the same structures, differed by up to 0.02 eV in the barrier (at most 8%) and up to 0.13 eV in the binding energy (29% of that one)."], "members": [{"member": "0%", "note": "In r²SCAN+rVV10 the cell's moment is 6 μB at the upper landing and 0 at the top, so the barrier assumes that the spin changes freely on the way.", "r²SCAN+rVV10": 3.08, "HSE06+rVV10": 3.61, "rev-vdW-DF2": 2.16, "RPBE": 2.63}, {"member": "2%", "note": "In r²SCAN+rVV10 the cell's moment is 4 μB at the upper landing and 0 at the top, so the barrier assumes that the spin changes freely on the way.", "r²SCAN+rVV10": 2.3, "HSE06+rVV10": 2.7, "rev-vdW-DF2": 1.39, "RPBE": 1.79}, {"member": "4%", "note": "In r²SCAN+rVV10 the cell's moment is 4 μB at the upper landing and 2 at the top, so the barrier assumes that the spin changes freely on the way.", "r²SCAN+rVV10": 1.77, "HSE06+rVV10": 1.95, "rev-vdW-DF2": 1.35, "RPBE": 1.57}, {"member": "6%", "note": "In r²SCAN+rVV10 the cell's moment is 6 μB at the upper landing and 2 at the top, so the barrier assumes that the spin changes freely on the way.", "r²SCAN+rVV10": 1.06, "HSE06+rVV10": 1.14, "rev-vdW-DF2": 0.77, "RPBE": 0.94}], "agreement": {"margin": 0.1, "all methods": {"on_each_member's_sign": {"agree": 4, "disagree": 0}, "on_each_pair's_order": {"agree": 5, "disagree": 0, "too_close_to_tell": 1}}, "HSE06+rVV10 against r²SCAN+rVV10": {"on_each_member's_sign": {"agree": 4, "disagree": 0}, "on_each_pair's_order": {"disagree": 0}, "mean_difference": 0.297, "mean_absolute_difference_as_percent_of_the_mean_size": 14.5, "mean_absolute_difference_in_changes_between_members_as_percent_of_their_mean_size": 23.8}, "rev-vdW-DF2 against r²SCAN+rVV10": {"on_each_member's_sign": {"agree": 4, "disagree": 0}, "on_each_pair's_order": {"agree": 5, "disagree": 0, "too_close_to_tell": 1}, "mean_difference": -0.635, "mean_absolute_difference_as_percent_of_the_mean_size": 30.9, "mean_absolute_difference_in_changes_between_members_as_percent_of_their_mean_size": 36.1}, "RPBE against r²SCAN+rVV10": {"on_each_member's_sign": {"agree": 4, "disagree": 0}, "on_each_pair's_order": {"disagree": 0}, "mean_difference": -0.32, "mean_absolute_difference_as_percent_of_the_mean_size": 15.6, "mean_absolute_difference_in_changes_between_members_as_percent_of_their_mean_size": 21.5}}}, {"quantity": "the atom's binding energy in the deepest minimum that was found at the opening with the sheet's atoms in their places, from the free atom (positive where it binds), in eV", "methods_and_checks": ["Plane-wave PAW DFT in our DFT code, on a neutral, free-standing sheet. r²SCAN+rVV10 (in TaS₂ and NbS₂, rev-vdW-DF2) relaxed the minima and paths, which the learned potential PET-MAD-S 1.6 proposed, and the other functionals are single points at its structures. The barriers are unchecked, as we found no measured one for a metal's passage through a known opening. Against related measurements, mostly on supported sheets or bulk crystals, r²SCAN+rVV10 missed two of our marks. Taking a top under the free atom's energy plus 0.3 eV as passable, it gave 4 of 5 reported outcomes (3 of them inferred with DFT's help), but not the only one that was blocked, Au at bilayer silica. For K on graphene it gave a binding 46% (0.46 eV) stronger, and a height just over 7% lower, than those on graphite, against marks of 25% and 7%. It met our marks on 6 bond lengths in graphene's holes (1.2% off on average; 4 are EXAFS fits of N-doped carbon powders) and on adatoms' sites and magnetism (5 of 6 right, but not Co's site). The search can miss a lower path or minimum. A second one, with other random starts and twice the effort, moved 5 of 58 random cases' barriers by over 0.1 eV: one down by 0.4 eV (53%), and four up by 8 to 14%. Another learned potential led DFT to a barrier over 0.1 eV lower in 2 of 27 (by 4 to 5%), and to such a deeper minimum in 1 of 28 (by 7% of its binding). Cells about twice as large moved 10 barriers by 0.05 eV on average (1.5% of their mean, but 45% of the smallest), and their binding energies by up to 7%, though the cases that depend most on the k-mesh weren't among them. In 4 cases VASP, on the same structures, differed by up to 0.02 eV in the barrier (at most 8%) and up to 0.13 eV in the binding energy (29% of that one)."], "members": [{"member": "0%", "r²SCAN+rVV10": 1.37, "HSE06+rVV10": 1.21, "rev-vdW-DF2": 1.38, "RPBE": 0.83}, {"member": "2%", "r²SCAN+rVV10": 1.51, "HSE06+rVV10": 1.5, "rev-vdW-DF2": 1.45, "RPBE": 0.85}, {"member": "4%", "r²SCAN+rVV10": 1.86, "HSE06+rVV10": 1.88, "rev-vdW-DF2": 1.78, "RPBE": 1.19}, {"member": "6%", "r²SCAN+rVV10": 2.19, "HSE06+rVV10": 2.3, "rev-vdW-DF2": 2.06, "RPBE": 1.45}], "agreement": {"margin": 0.1, "all methods": {"on_each_member's_sign": {"agree": 4, "disagree": 0}, "on_each_pair's_order": {"agree": 5, "disagree": 0, "too_close_to_tell": 1}}, "HSE06+rVV10 against r²SCAN+rVV10": {"on_each_member's_sign": {"agree": 4, "disagree": 0}, "on_each_pair's_order": {"disagree": 0}, "mean_difference": -0.01, "mean_absolute_difference_as_percent_of_the_mean_size": 4.3, "mean_absolute_difference_in_changes_between_members_as_percent_of_their_mean_size": 29.9}, "rev-vdW-DF2 against r²SCAN+rVV10": {"on_each_member's_sign": {"agree": 4, "disagree": 0}, "on_each_pair's_order": {"agree": 5, "disagree": 0, "too_close_to_tell": 1}, "mean_difference": -0.065, "mean_absolute_difference_as_percent_of_the_mean_size": 4.0, "mean_absolute_difference_in_changes_between_members_as_percent_of_their_mean_size": 15.7}, "RPBE against r²SCAN+rVV10": {"on_each_member's_sign": {"agree": 4, "disagree": 0}, "on_each_pair's_order": {"agree": 5, "disagree": 0, "too_close_to_tell": 1}, "mean_difference": -0.653, "mean_absolute_difference_as_percent_of_the_mean_size": 37.7, "mean_absolute_difference_in_changes_between_members_as_percent_of_their_mean_size": 21.7}}}]}